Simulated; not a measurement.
{"formula": "TaIrSi", "space_group": "P2_1/m", "property": "Mössbauer parameters", "of": {"nucleus": "193Ir"}, "method": {"name": "r²SCAN", "program": "dft", "known_error": "These runs use's own PAW data, which differ from the ground state's."}, "notes": ["Spin–orbit coupling is left out, which can move the gradients at and beside Ta and Ir. In our tests it moved some heavy elements' by next to nothing, and Bi's in Bi₂Se₃ by over half."], "caution": "Some of these results are doubtful; see the notes after them.", "structure": {"cell": {"a": 6.389, "b": 3.793, "c": 10.939, "beta": 90.59}, "sites": [["Ta", "2e", 0.0183, 0.25, 0.2094], ["Ta", "2e", 0.5293, 0.25, 0.1155], ["Ta", "2e", 0.6496, 0.25, 0.4236], ["Ir", "2e", 0.0176, 0.25, 0.593], ["Ir", "2e", 0.1459, 0.25, 0.9577], ["Ir", "2e", 0.6351, 0.25, 0.7076], ["Si", "2e", 0.2373, 0.25, 0.4158], ["Si", "2e", 0.2731, 0.25, 0.7506], ["Si", "2e", 0.7626, 0.25, 0.9153]], "relaxed_in": "r²SCAN", "starting_structure": "a calculated one from the Alexandria database"}, "values": {"sites": {"Ir1": {"isomer_shift_mm_per_s": 0.04, "quadrupole_splitting_mm_per_s": 0.98, "Vzz_1e21_V_per_m2": 6.35, "asymmetry": 0.15, "Vzz_axis": "at 22° to its shortest bond (to Si)"}, "Ir2": {"isomer_shift_mm_per_s": 0.12, "quadrupole_splitting_mm_per_s": 0.83, "Vzz_1e21_V_per_m2": 5.19, "asymmetry": 0.46, "Vzz_axis": "at 41° to its shortest bond (to Si)"}, "Ir3": {"isomer_shift_mm_per_s": 0.0, "quadrupole_splitting_mm_per_s": 0.68, "Vzz_1e21_V_per_m2": 4.37, "asymmetry": 0.3, "Vzz_axis": "along c"}}, "mean_isomer_shift_mm_per_s": 0.05}, "ground_state": {"method": "r²SCAN", "program": "dft", "energy_above_hull_meV_per_atom": 47, "magnetic_order": "none"}, "notes_on_the_results": {"notes": ["The parameters are for atoms at rest. Velocities are for the γ ray of 73 keV. The splitting has the sign of eQVzz, for the ground level's tabulated quadrupole moment Q of +751 mb (Stone, IAEA, INDC(NDS)-0833, 2021). A site's number counts its element's sites in the structure's order.", "At Ir3, a coarser mesh of k-points changes the quadrupole splitting by 0.04 mm/s.", "By Löwdin's projections in the DFT code, Ir1's d orbitals hold 8.05 electrons, and dxy + dx²−y² − (dxz + dyz)/2 − dz² is +0.06, with z along the axis of Vzz; Ir2's d orbitals hold 8.03 electrons, and dxy + dx²−y² − (dxz + dyz)/2 − dz² is 0.00, with z along the axis of Vzz; Ir3's d orbitals hold 8.04 electrons, and dxy + dx²−y² − (dxz + dyz)/2 − dz² is +0.07, with z along the axis of Vzz. These counts move charge from anions to cations, so they compare only between sites with like neighbours, and to about 0.03 electron. A positive imbalance makes Vzz more positive, but uneven p orbitals, which aren't counted, often outweigh it.", "The isomer shift is against Ir metal, from the density at the nucleus by a straight line that is fitted to the measured shifts of 7 sites. So few sites make the known error itself unsure, and five of them are complex ions, which we calculated in salts of our own choice.", "The remaining notes are on the crystal's structure and ground state.", "The crystal lies 47 meV per atom above another structure of this formula, a measured one (COD 7222613) in space group Pnma."]}, "run_times": {"this_property": ["r²SCAN single point with electric field gradients (18 atoms, 672 k-points): 53 s on 16 vCPUs (Intel Xeon).", "r²SCAN single point with electric field gradients on a coarser k-mesh as a check (18 atoms, 336 k-points): 3.2 min on 4 vCPUs (Intel Xeon).", "r²SCAN single point (18 atoms, 336 k-points): 19 s on 16 vCPUs (AMD EPYC).", "Together these used 32 vCPU-minutes."]}}